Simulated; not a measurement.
{"step": "PH* → H* + P*", "face": "Rh(211)", "about": "Part of a network of reactions for the thermal atomic layer deposition of Rh on itself. The slab was cut from the crystal at rev-vdW-DF2's lattice (a = 3.811 Å), and is 8.4 Å thick, with its lowest 50% of atoms held. It has (111) terraces three atoms wide, between (100) steps. In rev-vdW-DF2's tests of this slab with Cl, CO and an adatom, a finer k-mesh than the energies' moved an energy of adsorption by up to 0.02 eV (1.3%), a wider cell (where the site was the same) by 0.006 eV (0.4%), and more held layers by 0.03 eV (1.7%), where the percentages are of those energies' mean size. The clean slab has no moment in rev-vdW-DF2, but r²SCAN+rVV10 has a magnetic state that is 2 meV an atom lower, which isn't used.", "method": "Plane-wave PAW DFT in our DFT code. rev-vdW-DF2 made the structures and vibrations, from starts that learned potentials proposed, and r²SCAN+rVV10, optB88-vdW and RPBE are single points on those structures. optB88-vdW is close kin to rev-vdW-DF2, so their agreement shows little, and RPBE has no dispersion, so it binds large fragments too weakly. A star marks what is adsorbed. Each fragment is alone in its cell on a clean face, where a film that grows is crowded and rough. Energies are electronic, with no zero-point energy unless they say so. The slab is Rh72, with its lowest 36 atoms held, in a cell of 1.07 nm² by 22.5 Å, with a dipole correction. Its k-mesh is 2×2 shifted for structures and 3×3 for energies, which are extrapolated from a Gaussian smearing of 0.2 eV. Each energy had a search for lower electronic states. rev-vdW-DF2's also tested for a magnet, and the other methods have spin only where it found one. Wavenumbers are with the slab held still, so by the reduced mass the stretch of a bond to one of its atoms is too low, by up to about half where that atom is much the lighter. Reactants and products are each at their lowest found, and apart, from runs that aren't among those timed here. Atoms count as bonded within 1.22 times the sum of their covalent radii plus 0.1 Å, and hollows of different stacking aren't told apart.", "search": "The learned potential PET-MAD began 18 scans and 40 guesses with the bonds half made, and refined the lowest, which it also tried at 24 other places. Another learned potential climbed from 32 copies of the lowest tops. DFT tried 1 of the lowest paths, and a lower one may exist. Moves between sites and conformers are taken to be faster than the step. One calculator jumped between all these structures, which is the likely cause of any warning on its trajectory's energy.", "known_errors": ["Against 15 barriers of small molecules on Ru, Rh, Ir and NiAl, derived from measurements (three are those of functionals that match molecular beams, one of them RPBE), the mean absolute error was 0.41 eV (46% of the mean size) in rev-vdW-DF2, 0.50 (55%) in r²SCAN+rVV10, 0.35 (39%) in optB88-vdW and 0.16 (18%) in RPBE. On average rev-vdW-DF2 put the 7 from the gas 0.56 eV (77%) too low, the 5 splittings on the surface 0.29 eV (31%) too low and the 3 recombinations 0.28 eV (22%) too high. In rev-vdW-DF2, 29 differences between them of over 0.2 eV (0.87 on average) were 58% off, and 86% had the right sign. So rev-vdW-DF2 missed our pass mark (0.2 eV and 25%, with differences under 50% off and 85% right in sign). RPBE met it. Trends between faces are barely tested. No measured case had a halogen, a precursor or a large ligand, or was on Mo or a silicide.", "A random 162 steps were searched again on PET-MAD alone, about three times as hard and from another seed. In rev-vdW-DF2 its top was over 0.1 eV lower (about 14% of a typical barrier) in 24, and that much higher in 11. Only 10 of the lower ones were converged saddles that lead to the products, and those were at most 0.5 eV lower.", "As a test of the program alone, VASP made r²SCAN+rVV10 single points on the same structures for 1099 steps of smaller fragments without spin. Its barriers differed from our DFT code's by a mean 0.004 eV (0.6% of their mean size), and by at most 0.03."], "outcome": "The top is a saddle that was converged on DFT's forces, with a negative curvature along its mode. DFT relaxations from its two sides gave the structures before and after it. Those could stop at 0.05 eV/Å, so either may be a shelf and no true minimum.", "top_above_the_reactants_eV": {"rev-vdW-DF2": 0.18, "r²SCAN+rVV10": 0.22, "optB88-vdW": 0.19, "RPBE": 0.19, "range": "0.04 eV, 21% of their mean size (0.04 eV without RPBE)"}, "reaction_energy_eV": {"rev-vdW-DF2": -0.55, "r²SCAN+rVV10": -0.54, "optB88-vdW": -0.54, "RPBE": -0.53, "range": "0.02 eV, 4% of their mean size (0.01 eV without RPBE)", "signs": "agree"}, "rates": {"about": "By transition-state theory, at kT/h over the highest in free energy of the top and the two sides, with no tunnelling, diffusion or count of equivalent paths. Where two fragments meet, a constant is per site, and is to be multiplied by both coverages. The adsorbate's atoms vibrate harmonically on a rigid slab, with imaginary modes and those under 50 cm⁻¹ raised to that, which understates the entropy of what is loosely bound.", "°C": [200, 300, 400], "forward": {"rev-vdW-DF2_zero_point_change_to_the_top_eV": -0.07, "rev-vdW-DF2_prefactor_over_the_top_at_300_°C_per_s": "9.5e+12", "log10_rate_constant_per_s": {"rev-vdW-DF2": [11.8, 12.0, 12.2], "r²SCAN+rVV10": [11.3, 11.7, 11.9], "optB88-vdW": [11.7, 11.9, 12.1], "RPBE": [11.7, 12.0, 12.1], "range": [0.5, 0.3, 0.3], "range_without_RPBE": [0.5, 0.3, 0.3]}}, "backward": {"rev-vdW-DF2_zero_point_change_to_the_top_eV": -0.02, "rev-vdW-DF2_prefactor_over_the_top_at_300_°C_per_s": "5.7e+12", "log10_rate_constant_per_s": {"rev-vdW-DF2": [5.2, 6.6, 7.5], "r²SCAN+rVV10": [4.9, 6.3, 7.3], "optB88-vdW": [5.1, 6.5, 7.5], "RPBE": [5.3, 6.6, 7.6], "range": [0.4, 0.3, 0.3], "range_without_RPBE": [0.3, 0.3, 0.2]}}}, "in_rev-vdW-DF2": {"apart": {"PH*": "P to 5 Rh", "H*": "H to 2 Rh", "P*": "P to 5 Rh"}, "along_the_path": {"before": {"eV_against_the_top_on_the_structures_mesh": -0.18, "parting_P1–H2_Å": 1.43, "bonded": "P to 5 Rh"}, "top": {"eV_against_the_top_on_the_structures_mesh": 0.0, "parting_P1–H2_Å": 1.53, "bonded": "P to 5 Rh"}, "after": {"eV_against_the_top_on_the_structures_mesh": -0.69, "parting_P1–H2_Å": 3.71, "bonded": "P to 5 Rh; H to 3 Rh"}}, "at_the_top": {"bonds_to_the_slab_Å": {"P1–Rh(s)": [2.31, 2.31, 2.36, 2.36, 2.72]}, "own_bonds_Å": {"P1–H2": 1.53}, "bader_charge_e": 0.05, "bader_charges_e": {"P1": 0.26, "H2": -0.21}, "work_function_eV": {"clean": 5.15, "with_it": 5.11}, "d_band_centre_of_the_bonded_atoms_when_clean_eV": -1.76, "largest_move_of_a_slab_atom_Å": 0.12, "wavenumbers_cm-1": "441i 242 266 298 553 1616", "structure_Å": "P1 0.00 0.00 0.40; H2 0.87 1.07 1.07; Rh(s) -0.85 1.16 -1.41; Rh(s) 1.31 -0.60 -1.41; Rh(s) 1.60 1.96 -0.60; Rh(s) -0.13 -2.33 0.06; Rh(s) -2.26 -0.59 0.06"}}, "run_times": ["a search for a fragment's poses with the learned potential PET-MAD (74 atoms): 225 s on 16 vCPUs (Intel Xeon).", "a search for a step's saddles with the learned potential PET-MAD (74 atoms): 1,052 s on 16 vCPUs (Intel Xeon).", "rev-vdW-DF2 search for a saddle and its ends in our DFT code, with the learned potential PET-MAD choosing the steps (74 atoms): 328 s on 16 vCPUs (AMD EPYC).", "rev-vdW-DF2 relaxation of a slab in our DFT code (72 atoms): 34 s on 16 vCPUs (AMD EPYC).", "rev-vdW-DF2 single point on a slab in our DFT code, with a search for lower electronic states, 3 runs (72 to 74 atoms): 15 to 562 s each on 16 vCPUs (AMD EPYC, Intel Xeon).", "r²SCAN+rVV10 single point on a slab in our DFT code, with a search for lower electronic states, 2 runs (72 to 74 atoms): 139 to 624 s each on 16 vCPUs (AMD EPYC, Intel Xeon).", "optB88-vdW single point on a slab in our DFT code, with a search for lower electronic states, 2 runs (72 to 74 atoms): 33 to 38 s each on 16 vCPUs (AMD EPYC).", "RPBE single point on a slab in our DFT code, with a search for lower electronic states, 2 runs (72 to 74 atoms): 38 to 96 s each on 16 vCPUs (AMD EPYC, Intel Xeon).", "searches for saddles and their ends with a learned potential, and not DFT (74 atoms): 30 s on one shared H100.", "rev-vdW-DF2 force constants of an adsorbate by finite differences in our DFT code (74 atoms): 157 s on 16 vCPUs (AMD EPYC)."]}